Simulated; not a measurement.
{"formula": "Cu3O2(BO3)", "space_group": "P2_1/c", "property": "infrared spectrum", "method": {"name": "PBEsol+U (U = 7 eV on Cu), from the harmonic vibrations at Γ and the Born charges", "program": "dft", "known_error": "In our tests of r²SCAN on 200 measured infrared and Raman lines of 41 crystals, half of the frequencies were within 1.6% and nine in ten within 7%, soft ones worst, but no intensity was compared with a measurement; none of those tests was on a magnet or was in PBEsol+U."}, "notes": ["By symmetry, the optical modes are 24Ag + 24Bg, seen in Raman spectra alone; and 29Au + 28Bu, seen in infrared spectra alone.", "Only a few kinds of bond are examined in naming a mode's motion, so it may also stretch others.", "The lines are at their harmonic, transverse frequencies. Stability away from Γ wasn't calculated. Intensities are areas, averaged over directions and for a mole of the formula as it's written. A relative one has the largest as 100, and is null where symmetry forbids the line. Brackets give the direction of the field that is absorbed. Only the main shares of the kinetic energy are given.", "The remaining notes are on the crystal's structure and ground state.", "r²SCAN can choose the wrong magnetic order, or give one to a crystal that really has none."], "caution": "The crystal's structure or ground state is in some doubt; see the notes after the results.", "values": {"infrared_active_lines": 57, "strongest_line_cm-1": null}, "structure": {"cell": {"a": 3.238, "b": 11.666, "c": 9.705, "beta": 101.54}, "sites": [["Cu", "2a", 0, 0, 0], ["Cu", "2d", 0.5, 0, 0.5], ["Cu", "4e", -0.0069, 0.2192, 0.4934], ["Cu", "4e", 0.509, 0.6157, 0.262], ["B", "4e", 0.4797, 0.6371, 0.7442], ["O", "4e", -0.1156, 0.0767, 0.3947], ["O", "4e", 0.0459, 0.1439, 0.0909], ["O", "4e", 0.475, 0.7388, 0.6716], ["O", "4e", 0.4325, 0.537, 0.6669], ["O", "4e", 0.4712, 0.1385, 0.6131]], "relaxed_in": "r²SCAN", "starting_structure": "a calculated one from the Materials Project"}, "ground_state": {"method": "r²SCAN", "program": "dft", "energy_above_hull_meV_per_atom": 28, "magnetic_order": "antiferromagnetic"}, "notes_on_the_results": {"notes": ["In r²SCAN the gap is under 0.3 eV, so the crystal was relaxed again in PBEsol+U, with a U of 7 eV on Cu. These results are for that crystal, and the structure that is given is the one from which it began. The new cell is 0.3% larger, and its gap on the k-mesh is 0.29 eV. In PBEsol+U the gap is only 0.28 eV, under the 0.3 eV that we ask of an infrared spectrum. So the spectrum's numbers are only as calculated, and none but the number of lines counts as a value.", "The Born charges, as means over directions and each element's atoms, are 1.94 for Cu, 2.37 for B and −1.64 for O. A line's dipole needn't follow from the mean Born charges, since their principal values run from 1.17 to 4.44 for Cu, from 0.42 to 3.92 for B and from −3.00 to −0.46 for O.", "The remaining notes are on the crystal's structure and ground state.", "The crystal's relaxation moved far from the starting structure.", "Without a U, the gap in r²SCAN of a compound with moments on an open d shell can be several times too narrow."]}, "run_times": {"this_property": ["PBEsol+U single point, 4 runs (36 atoms, spin-polarised): from 12 s (24 k-points) to 49 s (128 k-points) on 16 vCPUs (AMD EPYC), summing to 1.9 min.", "PBEsol+U search for the lowest filling of the orbitals (36 atoms, 10 k-points, spin-polarised, light settings): 4.9 min on 4 vCPUs (AMD EPYC).", "PBEsol+U relaxation (36 atoms, 56 k-points, spin-polarised, 7 steps): 69 s on 16 vCPUs (AMD EPYC).", "PBEsol+U single point with band energies, 4 runs (36 atoms, 108 k-points, spin-polarised): from 42 s (bands at 17 k-points) to 1.7 min (bands at 193 k-points) on 16 vCPUs (AMD EPYC), summing to 4.8 min.", "PBEsol+U DFPT Γ-point phonons, permittivity and Born charges with their ground state (36 atoms, 108 k-points, further k-points of its own for the field's response, spin-polarised): 66 min on 16 vCPUs (AMD EPYC).", "Together these used 20 vCPU-hours."]}}